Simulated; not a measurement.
{"formula": "Sc7Sn3N2", "space_group": "Cmmm", "property": "Mössbauer parameters", "of": {"nucleus": "119Sn"}, "method": {"name": "r²SCAN", "program": "dft", "known_error": "In our tests its isomer shifts missed 27 measured ones by 0.12 mm/s on average, and its splittings were typically a quarter off, and too large for tin(II)."}, "notes": ["The parameters are for atoms at rest. Velocities are for the γ ray of 23.87 keV. The splitting has the sign of eQVzz, for the excited level's tabulated quadrupole moment Q of −132 mb (Stone, IAEA, INDC(NDS)-0833, 2021). A site's number counts its element's sites in the structure's order.", "The hyperfine field rests on the calculated magnetic order, leaves out its orbital and dipolar parts, and isn't given as a value. At Sb in Pd₂MnSb it was 15% too large (Phys. Rev. C 13, OSTI 7362589).", "The isomer shift is against CaSnO₃ or SnO₂, from the density at the nucleus by a straight line that is fitted to the measured shifts of 27 sites. How well it ranks similar crystals hasn't been tested.", "Spin–orbit coupling is left out, which can move the gradients at and beside Sn. In our tests it moved some heavy elements' by next to nothing, and Bi's in Bi₂Se₃ by over half.", "The gradients are those of the magnetic state, whose order, uneven filling of the orbitals or slight distortion can give a site a gradient or an asymmetry that the structure's symmetry forbids."], "caution": "Some of these results are doubtful; see the notes after them.", "structure": {"cell": {"a": 4.433, "b": 23.041, "c": 4.372}, "sites": [["Sc", "2a", 0, 0, 0], ["Sc", "4i", 0, 0.1969, 0], ["Sc", "4i", 0, 0.4022, 0], ["Sc", "4j", 0, 0.0967, 0.5], ["Sn", "2c", 0.5, 0, 0.5], ["Sn", "4j", 0, 0.3089, 0.5], ["N", "4i", 0, 0.0972, 0]], "relaxed_in": "r²SCAN", "starting_structure": "a calculated one from the Alexandria database"}, "values": {"sites": {"Sn1": {"isomer_shift_mm_per_s": 1.59, "quadrupole_splitting_mm_per_s": 0.01, "contact_hyperfine_field_T": null}, "Sn2": {"isomer_shift_mm_per_s": 1.76, "quadrupole_splitting_mm_per_s": -0.61, "Vzz_1e21_V_per_m2": 7.25, "asymmetry": 0.21, "Vzz_axis": "along b", "contact_hyperfine_field_T": null}}, "mean_isomer_shift_mm_per_s": 1.7}, "ground_state": {"method": "r²SCAN", "program": "dft", "energy_above_hull_meV_per_atom": 53, "magnetic_order": "ferromagnetic", "kind_of_order_is_decided_in_this_method": false}, "notes_on_the_results": {"notes": ["At Sn1, a coarser mesh of k-points changes the quadrupole splitting by 0.01 mm/s.", "So its gradient, in 10²¹ V/m², isn't given as a value: Vzz = −0.148 along c and η = 0.70.", "At Sn1 the calculation gives a contact hyperfine field of −4.3 T, counted as positive along the crystal's net spin moment.", "At Sn2 the calculation gives a contact hyperfine field of −10.4 T, counted as positive along the crystal's net spin moment.", "By Löwdin's projections, Sn1's valence shell holds 1.38 s and 3.51 p electrons, of which the p orbital along the axis of Vzz holds 1.17 electrons, and the two across it 1.17 each on average; Sn2's valence shell holds 1.43 s and 3.34 p electrons, of which the p orbital along the axis of Vzz holds 1.05 electrons, and the two across it 1.15 each on average. These counts move charge from anions to cations, so they compare only between sites with like neighbours, and to about 0.03 electron. In our tests an imbalance of under 0.2 electron followed the gradient poorly. In a few test crystals an s electron was worth about +3.6 mm/s of shift, and a p electron −0.4.", "The remaining notes are on the crystal's structure and ground state.", "Another structure of this formula, one from Alexandria in space group I4/mmm, lies 38 meV per atom below the crystal.", "The magnetic order is undecided, since the lowest states are too close to rank with confidence. DFT often gives a metal weak moments that the real one lacks, so this one's may not be real."]}, "run_times": {"this_property": ["r²SCAN single point with electric field gradients, 2 runs (12 atoms, spin-polarised): 38 s (480 k-points) and 60 s (800 k-points) on 16 vCPUs (AMD EPYC).", "r²SCAN single point (12 atoms, 480 k-points, spin-polarised): 52 s on 16 vCPUs (AMD EPYC).", "Together these used 40 vCPU-minutes."]}}